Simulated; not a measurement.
{"formula": "TiTaC", "space_group": "C2/m", "property": "orbital make-up of the electronic states", "method": {"name": "r²SCAN, with Löwdin's projections of the states", "program": "our DFT code", "known_error": "In our tests on 61 crystals, our DFT code and VASP agreed within 0.05 eV on a centre and 1 point on a share nine times in ten, but another choice of orbitals often changes a share by 10 to 60% of itself, and typically moves a centre by 0.1 eV, or by 0.3 for an early metal's d and 0.7 for a metal's p."}, "notes": ["Our DFT code projects the states on free atoms' orbitals, made orthogonal by Löwdin's method, and our own script averages over energy, so counts and shares are approximate.", "A shell's centre is the mean energy of the middle 80% of its filled states, over all its element's atoms, and its marks are the means around their 10% and 90% points. Its count includes its share of the bonds, so a formally empty shell has one too.", "Energies are from the Fermi level, and states are counted down to −17 eV. A shell may have gaps between its marks, so its centre is a mean and needn't be a level. Weight in a distant band can pull a mark far out, and the centre too.", "Densities of states are of both spins, and are converged to about 5%, except beside narrow peaks and in dips. Those at the Fermi level are averaged over about 0.1 eV, so beside a steep edge they take in its tail.", "The rest of the states lies in shells that aren't named, such as most elements' outer s, or in no orbital, as between the atoms. Most metals' empty p shells aren't projected on, so their neighbours' counts and shares take in part of that weight.", "These states are calculated without spin–orbit coupling, which would split Ta 5d."], "values": {"filled_shells": {"Ti 3d": {"electrons_per_atom": 2.8, "centre_eV": -1.89, "lower_mark_eV": -5.8, "upper_mark_eV": -0.3}, "Ta 5d": {"electrons_per_atom": 3.8, "centre_eV": -2.57, "lower_mark_eV": null, "upper_mark_eV": -0.4}, "C 2p": {"electrons_per_atom": 3.3, "centre_eV": -3.97, "lower_mark_eV": -5.6, "upper_mark_eV": -2.1}}, "states_at_the_fermi_level_per_eV_per_atom": 0.48, "mean_states_per_eV_per_atom_in_ranges_from_the_fermi_level": {"−1.5 to 0 eV": 0.8, "−0.3 to 0 eV": 0.73, "0 to 0.3 eV": 0.42, "0 to 1.5 eV": 0.4}, "shares_at_the_fermi_level_percent": {"Ti 3d": 47, "Ta 5d": 40, "C 2p": 6, "the rest": 7}, "states_at_the_fermi_level_per_eV_per_atom_of_its_element": {"Ti 3d": 0.68, "Ta 5d": 0.57, "C 2p": 0.083}}, "structure": {"cell": {"a": 11.559, "b": 3.117, "c": 5.265, "beta": 122.07}, "sites": [["Ti", "4i", 0.1285, 0, 0.4422], ["Ta", "4i", 0.3768, 0, 0.0647], ["C", "4i", 0.2485, 0, 0.2478]], "relaxed_in": "r²SCAN", "starting_structure": "a calculated one from the Alexandria database"}, "ground_state": {"method": "r²SCAN", "program": "our DFT code", "energy_above_hull_meV_per_atom": 44, "magnetic_order": "none"}, "notes_on_the_results": {"notes": ["Part of Ta 5d lies far down, among the s bands, which pull its lower mark down to −7.4 eV, so that isn't given as a value.", "Within 1.5 eV of the Fermi level the density of states, per eV and atom and averaged over about 0.1 eV, is highest (0.98) at −0.30 eV. It stays above half of that from −2.08 to −0.03 eV, which reaches beyond those 1.5 eV. Within 1.5 eV of the Fermi level it is lowest (0.32) at +0.85 eV."]}, "run_times": {"this_property": ["Our DFT code, r²SCAN single point with density of states (6 atoms, 1,152 k-points, 6,776-point k-mesh for the density of states): 29 s on 16 vCPUs (AMD EPYC)."]}}